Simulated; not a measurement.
{"molecule": "In(OAc)2", "what": "The cross section and rate for the ionisation of bis(acetato)indium by electrons, with its polarisability, in the gas", "formula": "C4H6InO4", "ligands": {"OAc": "acetato"}, "about": "Each species is calculated as one molecule in vacuum, in its lowest form found. Molecules are chosen to fill series, and some have never been made.", "series": ["The ions of M(OAc)2, in the gas", "The ions of InX2, in the gas", "The ions of InMe₂₋ₙ(OAc)ₙ, in the gas", "The ions of In(OAc)ₙ, in the gas"], "method": {"structure": "The lowest form found of the neutral, a doublet, from starts that the learned potential OrbMol-v2 proposed. It was relaxed in ωB97X-D3(BJ), in PySCF.", "cross_section": "The binary-encounter-Bethe (BEB) model of Kim and Rudd (Phys. Rev. A 50, 3954), a formula with no fitted constant, on the binding and kinetic energies of Hartree–Fock orbitals from PySCF 2.15.1. Those are in def2-TZVP. The level with the largest share (99%) of the orbital that ωB97X-D3(BJ)'s ion lacks is moved to ωB97M-V's vertical ionisation energy, as is any that lies above that, and the others keep Hartree–Fock's energies, which are often too deep. The rates depend strongly on those levels, so they're rougher than the peak. It's the total over all the ions that a collision gives, but leaves out excitation followed by autoionisation. Orbitals of like energies are listed together. Atoms beyond Ne have that basis uncontracted, and SBKJC core potentials, after Huo and Kim (Chem. Phys. Lett. 319, 576). Ionisation from those cores is left out.", "on_G₀W₀'s_levels": "The same sum, on ωB97X-D3(BJ)'s orbitals in that basis, with their binding energies from PySCF's G₀W₀ (density-fitted, by analytic continuation), and with no level moved. Each estimates a band of the photoelectron spectrum, without spin–orbit coupling, though beyond about 20 eV a real band often breaks up into satellites. Levels that DFT puts deeper than 40 eV only keep DFT's energies, and are marked so. A level's make-up is Löwdin's, in the free atoms' orbitals. Each spin has levels of its own, which only roughly stand for the ion's multiplets.", "dipole_and_polarisability": "ωB97M-V without its VV10 term, in PySCF, with all electrons in x2c-TZVPPall and diffuse functions. The polarisability is the electronic part alone, from the dipole in small static fields."}, "checks_against_measurements": ["On 13 measured peak cross sections of main-group molecules (etchants, CO2 and halides of Si, Ga, Ge and Sn), BEB on Hartree–Fock's levels is off by a mean of 1.54 Å² (20.6%), and it misses the limits that were set beforehand (20% in values, 50% in their differences, and 85% of those with the right sign). Its mean signed error is -9.8%, and its largest is 3.71 Å². Its differences between related molecules are 38% off, and 10 of the 11 that are clearly not zero have the right sign. On those 13, BEB on G₀W₀'s levels is off by 22.7%, and misses the limits too. On 7 more (alcohols, oxides of nitrogen and C2H2), which are too few to judge, the two are off by 12.5% and 20.6%, or 16.1% and 19.5% with a rough value for SiMe4.", "The rates, and the cross sections away from the peak, aren't checked.", "On 240 measured photoelectron bands up to 20 eV, of 50 small closed-shell molecules with no metal (matched in order), G₀W₀ is off by a mean of 0.24 eV (1.6%) and at most 1.0 eV, which passes the limit of 3% that was set beforehand. On 58 measured first bands of closed shells, many with heavy atoms, G₀W₀ is off by a mean of 0.15 eV (1.3%) and at most 0.5 eV, which passes the limit of 3% that was set beforehand. Radicals' aren't checked.", "On 16 measured polarisabilities (of hydrides, halides, three metallocenes and OsO4), ωB97M-V is off by a mean of 0.31 Å³ (3.6%), which passes the limit of 6% that was set beforehand, as do its trends. It had no case like this one, so this counts as unchecked."], "vertical_ionisation_energy_eV": {"ωB97M-V": 8.17, "PBE0-D3(BJ)": 8.09, "r²SCAN-D4": 8.03, "B2GP-PLYP-D3(BJ)": 8.14}, "Hartree–Fock_orbitals_[binding_eV,kinetic_eV,electrons]": [[8.9, 29.8, 1, "moved to the ionisation energy"], [12.5, 63.8, 3], [12.7, 61.1, 4], [12.7, 68.2, 1], [13.1, 61.6, 2], [14.0, 48.2, 1], [14.6, 43.7, 1], [15.0, 36.2, 4], [15.5, 34.4, 4], [17.4, 38.2, 4], [18.0, 57.8, 2], [18.4, 51.4, 5], [18.6, 51.2, 1], [20.8, 58.7, 4], [27.4, 51.1, 2], [27.6, 42.9, 2], [28.4, 121.1, 8], [28.6, 110.0, 2], [36.0, 77.0, 4], [39.3, 66.8, 4], [97.9, 89.6, 6], [145.1, 59.7, 2], [307.9, 436.0, 8], [559.4, 794.4, 8]], "BEB_cross_section_Å²": {"10 eV": 0.209, "12 eV": 0.425, "15 eV": 1.28, "20 eV": 4.14, "30 eV": 9.34, "50 eV": 14.7, "70 eV": 16.5, "100 eV": 16.9, "200 eV": 14.5, "500 eV": 9.07, "1000 eV": 5.66}, "its_peak": {"eV": 92, "Å²": 16.9}, "BEB_rate_coefficient_for_Maxwellian_electrons_m³_per_s": {"kT = 2 eV": {"value": 3e-16, "with_the_methods'_highest_and_lowest_ionisation_energies": [3e-16, 3.2e-16]}, "kT = 3 eV": {"value": 2.3e-15, "with_the_methods'_highest_and_lowest_ionisation_energies": [2.3e-15, 2.3e-15]}, "kT = 5 eV": {"value": 1.6e-14, "with_the_methods'_highest_and_lowest_ionisation_energies": [1.6e-14, 1.6e-14]}, "kT = 10 eV": {"value": 9.3e-14, "with_the_methods'_highest_and_lowest_ionisation_energies": [9.3e-14, 9.4e-14]}}, "on_G₀W₀'s_levels": {"G₀W₀_levels_[binding_eV,kinetic_eV,electrons,make-up]": [[8.4, 36.2, 1, "41% In 5s, 24% In 5p"], [10.6, 70.2, 1, "95% O 2p"], [11.0, 68.7, 2, "95% O 2p"], [11.3, 64.0, 6, "93% O 2p"], [11.6, 59.8, 1, "68% O 2p, 20% C 2p"], [13.0, 46.5, 1, "41% O 2p, 27% C 2p"], [13.5, 42.6, 1, "31% O 2p, 29% In 5s"], [13.9, 37.9, 4, "43% C 2p, 29% O 2p"], [14.5, 38.3, 3, "46% C 2p, 29% H 1s"], [14.6, 35.5, 1, "48% C 2p, 31% H 1s"], [16.0, 38.6, 3, "50% C 2p, 34% O 2p"], [16.1, 42.4, 1, "43% C 2p, 40% O 2p"], [16.1, 52.7, 5, "49% O 2p, 30% C 2p"], [16.4, 54.2, 3, "55% O 2p, 22% C 2p"], [18.3, 59.5, 2, "35% O 2p"], [18.6, 53.1, 2, "36% O 2p"], [24.2, 77.6, 4, "44% In 4d, 27% C 2s"], [24.7, 82.5, 4, "54% In 4d, 22% C 2s"], [24.8, 120.2, 6, "98% In 4d"], [30.2, 78.3, 4, "67% O 2s, 28% C 2p"], [33.2, 67.1, 4, "52% O 2s, 25% C 2s"], [85.4, 89.8, 6, "100% In 4p", "DFT's"], [128.5, 60.4, 2, "100% In 4s", "DFT's"], [281.6, 435.5, 8, "99% C 1s", "DFT's"], [523.0, 793.8, 8, "100% O 1s", "DFT's"]], "BEB_cross_section_Å²": {"10 eV": 0.153, "12 eV": 0.595, "15 eV": 2.07, "20 eV": 5.83, "30 eV": 11.8, "50 eV": 17.7, "70 eV": 19.5, "100 eV": 19.8, "200 eV": 16.7, "500 eV": 10.4, "1000 eV": 6.46}, "its_peak": {"eV": 88, "Å²": 19.9}, "BEB_rate_coefficient_for_Maxwellian_electrons_m³_per_s": {"kT = 2 eV": 3.8e-16, "kT = 3 eV": 3.1e-15, "kT = 5 eV": 2.1e-14, "kT = 10 eV": 1.2e-13}, "agreement": "Its first level, at 8.39 eV, is 3% above ωB97M-V's vertical ionisation energy. Its peak is 17% above that on Hartree–Fock's levels, and its rate at kT = 3 eV is 38% above theirs."}, "in_ωB97M-V": {"dipole_moment_D": 0.6, "mean_polarisability_Å³": 14.7}, "atoms_in_ωB97X-D3(BJ)_Å": "In 0.000 0.000 0.000; O 0.847 -0.728 1.972; C -0.097 -0.141 2.576; C -0.166 -0.145 4.079; O -0.983 0.488 1.907; H -1.212 -0.180 4.411; H 0.409 -0.984 4.491; H 0.274 0.797 4.442; O -0.507 1.983 -0.972; C 0.695 2.347 -0.819; C 1.136 3.727 -1.226; O 1.536 1.549 -0.286; H 2.175 3.708 -1.579; H 0.465 4.137 -1.991; H 1.090 4.374 -0.335", "run_times": ["ωB97X-D3(BJ) relaxations of a neutral species, with its vibrations, and its single points in four functionals and with spin–orbit coupling, and its ions at that structure, its Hartree–Fock orbitals and its dipole in small fields, in PySCF (15 atoms): 1,232 s on 8 vCPUs (AMD EPYC).", "ωB97X-D3(BJ) single points of a neutral and its cation, with the neutral's Hartree–Fock orbitals and G0W0 levels, in PySCF (15 atoms): 310 s on 8 vCPUs (AMD EPYC)."]}